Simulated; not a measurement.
{"formula": "LiBr", "space_group": "Fm-3m", "property": "the optical frequencies, with the atoms that move in each", "method": {"name": "lattice dynamics at Γ, starting from the crystal as relaxed in optB86b-vdW", "program": "VASP 6.6.1", "run_in": "optB86b-vdW", "as_run": ["VASP calculated the vibrations at Γ from displacements in optB86b-vdW, for the relaxed crystal."], "in_general": "The harmonic frequencies at the zone centre of the primitive cell are calculated in the ground state's own method and magnetic order, for a metal or an insulator. They leave out the longitudinal shift, anharmonicity and the rest of the zone, so they can't show that a crystal is stable. Against 15 or more crystals' measurements, r²SCAN's and HSE06's highest frequency was typically 2 or 3% off, more if soft. Our DFT code gives the force constants, or VASP the forces on displaced atoms, from which our own scripts take them. The scripts impose the crystal's symmetry and the acoustic sum rule, and find the modes."}, "notes": ["VASP calculated the vibrations at Γ from displacements in optB86b-vdW, for the relaxed crystal."], "structure": {"cell": {"a": 5.453}, "sites": [["Li", "4a", 0, 0, 0], ["Br", "4b", 0.5, 0.5, 0.5]], "relaxed_in": "optB86b-vdW", "starting_structure": "a measured one from the Crystallography Open Database"}, "values": {"lowest_optical_vibration_at_Γ_in_cm⁻¹": 175, "highest_vibration_at_Γ_without_the_longitudinal_shift_in_cm⁻¹": 175}, "notes_on_the_results": {"notes": ["Optical vibrations at Γ in cm⁻¹: 175 (×3). Its kinetic energy is 92% Li. In a polar crystal these are the transverse frequencies.", "Each element's frequency in cm⁻¹, if one of its atoms moved in every primitive cell, all in step, with the other atoms held, as a root mean square over sites and directions: Li 168 and Br 50. That leaves out the forces between an atom and its own copies, the nearest 3.9 Å away, so an atom that moved alone could be far faster. The root mean square of all the frequencies at Γ, with the three acoustic ones as zero, is 124 cm⁻¹."]}, "run_times": {"this_calculation": ["VASP, optB86b-vdW forces in one displaced cell for Γ phonons, 2 runs (2 atoms, 6×6×6 k-mesh): 13 to 14 s each on 16 vCPUs (AMD EPYC)."]}}